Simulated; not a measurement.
{"formula": "HoSeF", "space_group": "Pnma", "property": "band gap under pressure", "method": {"name": "r²SCAN, from cells of slightly less and more volume with the shape and atoms relaxed, at 0 K", "program": "our DFT code", "known_error": "In our tests of r²SCAN on nine mostly stiff crystals without moments, the gap's dE/d ln V was on average 1.0 eV from the measured one and its dE/dP 7 meV per GPa, though a soft crystal's error per GPa can be many times that; none of those tests used our PAW files with 4f in the core."}, "notes": ["With 4f held in the core, the band edges are those of the other electrons, and the real crystal may have a 4f level between them.", "The remaining notes are on the crystal's structure and ground state.", "Ho is calculated as trivalent, with its 4f electrons held in the core, so their moment and levels are left out. Its PAW file is pslibrary's, regenerated with an added f projector that was set by agreement with VASP.", "The gap in r²SCAN is usually too narrow, but the 4f levels that are left out, above all Pr's and Tb's, can really lie inside a wide gap, and make the real one narrower still."], "caution": "Some of these results are doubtful; see the notes after them.", "values": {"gap_slope_with_pressure_meV_per_GPa": 7.7, "gap_slope_with_log_volume_eV": -0.64, "least_direct_gap_slope_with_log_volume_eV": -0.75, "hydrostatic_bulk_modulus_GPa": 82.8}, "structure": {"cell": {"a": 9.878, "b": 4.067, "c": 6.273}, "sites": [["Ho", "4c", 0.0781, 0.25, 0.2326], ["Se", "4c", 0.3339, 0.25, 0.0343], ["F", "4c", 0.4673, 0.25, 0.5913]], "relaxed_in": "r²SCAN", "starting_structure": "a calculated one from the Materials Project"}, "ground_state": {"method": "r²SCAN", "program": "our DFT code", "energy_above_hull_meV_per_atom": 0, "band_gap_eV": 3.26, "magnetic_order_without_4f_moments": "none"}, "notes_on_the_results": {"notes": ["With 2% less and more volume (steps of 0.02 in ln V), and the shape and atoms relaxed, the pressure changes by +1.73 and −1.58 GPa, which is a bulk modulus of 82.8 GPa. Each 1% of volume changes a by 0.36%, b by 0.31% and c by 0.34%.", "The r²SCAN gap changes by +12 meV when squeezed and by −14 meV when stretched, so dE/d ln V is −0.64 eV and dE/dP is 7.7 meV per GPa.", "The least direct gap changes by +14 meV when squeezed and by −16 meV when stretched, so its dE/d ln V is −0.75 eV and its dE/dP is 9.1 meV per GPa.", "A slope of under 1 eV in the volume is within the method's error, so even its sign is unsure.", "The remaining notes are on the crystal's structure and ground state.", "Learned potentials relaxed some other structures of this formula and put them higher, and DFT didn't calculate them, so one may still be lower."]}, "run_times": {"this_property": ["Our DFT code, r²SCAN relaxation in a fixed cell, 6 runs (12 atoms, 168 k-points): from 9 s (1 step) to 24 s (5 steps) on 16 vCPUs (AMD EPYC), summing to 1.7 min.", "Our DFT code, r²SCAN single point with band energies, 3 runs (12 atoms, 36 k-points, bands at 81 k-points): 8 to 10 s each on 16 vCPUs (AMD EPYC), summing to 27 s.", "Together these used 34 vCPU-minutes."]}}